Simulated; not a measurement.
{"formula": "Ba3In2O6", "space_group": "I4/mmm", "property": "point defect", "of": {"defect": "interstitial Ba"}, "method": {"name": "HSE06 supercell at one k-point, with the atoms held where r²SCAN left them after a search in PBEsol, and corrected for its size", "program": "VASP 6.6.1, with our DFT code for the band gap and the permittivities, and pydefect 0.10.1 for the correction", "known_error": "This sort of defect wasn't checked systematically, but donors' levels deeper than 0.1 eV were 0.3 eV from measured ones on average, and anion vacancies' 0.5 eV."}, "notes": ["Charges from +2 to 0 were calculated, in a supercell of 99 atoms whose images lie 12.6 Å apart. There, at one mean-value k-point, away from Γ, VASP relaxed six defect structures with PBEsol, and then, with r²SCAN, the best at each charge that the defect held. A relaxation stops, often at its first step in the second functional, once it is predicted to gain under 4 meV more in the first or 8 meV in the second, and that gain is counted. One that runs out of steps may have up to 50 meV left. The size correction (after Kumagai and Oba) uses a static permittivity of 17 to 25 by axis.", "Only its likeliest places were calculated, so a lower one may have been missed. Only the nearest neighbours are listed, so longer bonds may be left out.", "A shallow level's depth isn't the hybrid's own, since the model takes its mass and permittivity from the study in r²SCAN.", "The remaining notes are on the crystal's structure and ground state.", "The gap of an oxide of Zn, Cd, In or tetravalent Sn in r²SCAN is often half the real one."], "caution": "Some of these results are doubtful; see the notes after them.", "values": {"host_band_gap_eV": 2.1, "stable_charges": [2, 1, 0], "further_charges_may_be_stable": true, "transition_levels": [{"charges": "+2/+1", "above_valence_band_eV": 2.05, "below_conduction_band_eV": 0.04, "kind": "shallow donor"}, {"charges": "+1/0", "above_valence_band_eV": 2.09, "below_conduction_band_eV": 0.01, "kind": "shallow donor"}]}, "structure": {"cell": {"a": 4.203, "c": 21.653}, "sites": [["Ba", "2a", 0, 0, 0], ["Ba", "4e", 0, 0, 0.1831], ["In", "4e", 0, 0, 0.3977], ["O", "4e", 0, 0, 0.3016], ["O", "8g", 0, 0.5, 0.084]], "relaxed_in": "r²SCAN", "starting_structure": "a measured one from the Crystallography Open Database"}, "ground_state": {"method": "r²SCAN", "program": "our DFT code", "energy_above_hull_meV_per_atom": 0, "magnetic_order": "none"}, "notes_on_the_results": {"notes": ["VASP then ran HSE06 on two of the defect's structures and on the perfect cell, with the atoms held. Those are the states that were stable in r²SCAN or might become so, and the hybrid hasn't tested any other charge. The valence-band top is the perfect cell's highest level, moved by r²SCAN's step from its k-point to the true top, and the gap of 2.1 eV is HSE06's by our DFT code.", "As the Fermi level rises through the gap, the defect's charge goes from +2 to +1, then 0. (+2/+1) is shallow: no deeper state of its electron was found, and a hydrogen-like model with a calculated band mass of 0.37 free-electron masses binds it by roughly 0.042 eV. (+1/0) is shallow: no deeper state of its electron was found, and a hydrogen-like model with a calculated band mass of 0.37 free-electron masses binds it by roughly 0.01 eV. No negative state was found to be stable in the gap.", "Counting from the valence-band top, the study from r²SCAN's energies, in the same gap, has (+2/+1) shallow, about 0.042 eV from the conduction-band bottom by a hydrogen-like model; (+1/0) shallow, about 0.01 eV from the conduction-band bottom by a hydrogen-like model.", "At a charge of +2, it has 6 O at 2.59 to 2.94 Å and 4 Ba at 3.10 Å.", "In HSE06 some of the charge is in a band at a charge of +1, so that state is left out.", "No run was made at a negative charge, since the search stops where PBEsol shows no level of the defect's own for more electrons, so such a state isn't ruled out.", "These further numbers aren't settled. A state at a charge of +1 isn't counted, since some of the charge is in a band. If it is counted, then by HSE06's own states, at +2 and +1, (+2/+1) lies 0.13 eV inside the conduction band. The energy of so spread an electron depends on the cell. At its one k-point, the perfect crystal's lowest empty level lies 0.40 eV above the conduction-band bottom, and the electron gains up to 0.08 eV by exchange with itself."]}, "run_times": {"this_property": ["Our DFT code, r²SCAN single point (11 atoms, 64 k-points): 6 s on 4 vCPUs (AMD EPYC).", "Our DFT code, HSE06 single point with band energies (11 atoms, 147 k-points, bands at 2 k-points): 84 s on 16 vCPUs (AMD EPYC).", "Our DFT code, r²SCAN single point with band energies (11 atoms, 147 k-points, bands at 4 k-points): 22 s on 4 vCPUs (Intel Xeon).", "Our DFT code, r²SCAN DFPT Γ-point phonons, permittivity and Born charges with their ground state (11 atoms, 100 k-points, further k-points of its own for the field's response): 35 s on 16 vCPUs (AMD EPYC).", "pydefect, finite-size charge corrections, 7 runs: 2 to 3 s each on 4 vCPUs, summing to 16 s.", "Its runs, timed or not, include those on the perfect crystal, and the semilocal search for the defect's structures."]}}